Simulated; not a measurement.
{"formula": "K2MoOS3", "space_group": "Pnma", "property": "relaxed structure and formation energy", "method": {"name": "r²SCAN+rVV10", "program": "dft"}, "notes": ["A learned potential took the relaxation's first steps, and DFT finished it. No distortion of lower symmetry was looked for, except any that an order of spins or orbitals brings, so the crystal may be unstable against one.", "The hull is built from a list of measured and predicted phases of these elements, in the same method. Most of those were relaxed by a learned potential and then loosely by DFT, which in a few left the potential's cell as it was.", "In our tests the cohesive energies of 22 transition metals missed by 0.4 eV per atom on average, and a compound carries its elements' errors in proportion.", "A label such as K1 counts that element's sites, in the structure's order.", "The formation energy is relative to bcc K, bcc Mo, O₂ molecules and orthorhombic S₈.", "Our list of phases has no other structure of this formula, so none was compared.", "The gap in r²SCAN+rVV10 is typically 20 to 30% too narrow, by our tests."], "values": {"formation_energy_eV_per_atom": -1.4, "energy_above_hull_meV_per_atom": 11, "cohesive_energy_eV_per_atom": 4.25, "band_gap_eV": 1.88, "gap_is_direct": true, "least_direct_gap_eV": 1.88, "density_g_per_cm3": 2.7, "volume_Å3_per_atom": 25.13, "magnetic_order": "none", "dimensions_of_bonding": 3, "is_polar": false, "nearest_neighbours_Å": {"Mo–O": 1.74, "Mo–S": 2.2, "K–O": 2.83, "K–S": 3.15}, "neighbours": {"K1": "2 O at 2.83 and 2.88 Å (147° apart) and 7 S at 3.26 to 3.67 Å", "K2": "8 S at 3.15 to 3.73 Å and 1 Mo at 3.74 Å", "Mo": "1 O at 1.74 Å and 3 S at 2.20 Å [MoOS₃ tetrahedron]", "O": "1 Mo at 1.74 Å and 2 K at 2.83 and 2.88 Å", "S1": "1 Mo at 2.20 Å and 5 K at 3.15 to 3.67 Å", "S2": "1 Mo at 2.20 Å and 5 K (4 at 3.26 to 3.30 and 1 at 3.73 Å)"}, "shortest_distances_of_other_pairs_Å": {"K–Mo": 3.69}, "lowest_mixture_of_other_formulas": [{"formula": "K2MoS4", "space_group": "Pnma", "share_of_atoms": 0.5, "formation_energy_eV_per_atom": -1.107, "structure_is_from": "the Materials Project"}, {"formula": "K2MoO2S2", "space_group": "C2/c", "share_of_atoms": 0.5, "formation_energy_eV_per_atom": -1.715, "structure_is_from": "the Materials Project"}], "energy_above_that_mixture_meV_per_atom": 11}, "structure": {"cell": {"a": 9.014, "b": 6.993, "c": 11.16}, "sites": [["K", "4c", 0.049, 0.25, 0.1912], ["K", "4c", 0.3431, 0.25, 0.8729], ["Mo", "4c", 0.2611, 0.25, 0.5443], ["O", "4c", 0.2454, 0.25, 0.3893], ["S", "4c", 0.4958, 0.25, 0.5986], ["S", "8d", 0.1523, 0.5028, 0.6217]], "relaxed_in": "r²SCAN+rVV10", "before_relaxation": {"source": "a calculated one from the Open Quantum Materials Database", "space_group": "Pnma", "cell": {"a": 9.178, "b": 7.129, "c": 11.337}, "sites": [["K", "4c", 0.0479, 0.25, 0.1928], ["K", "4c", 0.34, 0.25, 0.8767], ["Mo", "4c", 0.2609, 0.25, 0.5475], ["O", "4c", 0.2428, 0.25, 0.3929], ["S", "4c", 0.4933, 0.25, 0.5984], ["S", "8d", 0.1545, 0.5004, 0.6241]]}}, "notes_on_the_results": {"notes": ["The relaxed crystal is itself among the listed phases, one from the Materials Project, and the Materials Project or the COD lists a sample in its space group.", "No moments survive from a start with parallel spins.", "The band gap is direct, at Γ."], "on_the_method": {"known_error": "On compounds with a large volume per atom in our tests, it missed measured formation enthalpies by 0.06 eV per atom and volumes by 1.7% on average. Its competing phases and elements may have used any of our builds. Put on one zero, their energies agreed within 0.13 meV per atom in nine of ten, but about one magnetic run in fifty ended in another state."}}, "run_times": {"relaxation_and_ground_state": ["The learned potential PET-MAD, first guess at the structure, which DFT may not use (28 atoms): 17 s on 4 vCPUs (AMD EPYC).", "r²SCAN+rVV10 single point, 2 runs (28 atoms): 14 s (60 k-points) and 24 s (18 k-points, spin-polarised) on 16 vCPUs (Intel Xeon).", "r²SCAN+rVV10 relaxation (28 atoms, 18 k-points, 6 steps): 34 s on 16 vCPUs (Intel Xeon).", "r²SCAN+rVV10 single point with band energies, 2 runs (28 atoms, 18 k-points): 8 s (bands at 4 k-points) and 31 s (bands at 40 k-points) on 16 vCPUs (Intel Xeon).", "Together these used 31 vCPU-minutes."]}}